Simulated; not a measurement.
{"formula": "Na2NpVO6", "space_group": "C2/m", "property": "magnetic ordering temperature, exchange couplings and magnons", "method": {"name": "r²SCAN+U (U = 1 eV on Np and 1 eV on V) fit to collinear orders' energies, with a classical Monte Carlo", "program": "The DFT code and UppASD 6.0.2", "known_error": "On oxides and fluorides with a U it was mostly too low, and came within a quarter of the measured ordering temperature for 7 of 9 in our first test but only 1 of 11 in a second, where it gave 0.1 to 2 times the measured one, and it was far too high for a ferromagnetic iodide."}, "notes": ["These values belong to the calculated collinear order, which may well not be the real one, and another order would have others.", "The couplings are from the energies of collinear orders, with the relaxed crystal held. 23 runs were made, in cells of up to 20 atoms. The k-meshes have 32 to 64 points.", "The Curie–Weiss temperature is much rougher than an ordering temperature, and can have the wrong sign where couplings compete.", "With the same couplings, quantum spins S would have mean-field and Curie–Weiss temperatures (S + 1)/S times as large as these classical ones.", "With a U the couplings and magnons may still be too strong. Classical spins order too low, which can hide that in the temperature.", "The remaining notes are on the crystal's structure and ground state.", "The ground state's moments on neptunium are the spins alone, without the orbital moments that spin–orbit coupling brings. The real moments on neptunium, and their order, may be quite different, or they may vanish.", "In our tests on oxides, the gap in r²SCAN with a U missed measured ones by 0.5 eV on average, and was about as often too wide as too narrow.", "With spin–orbit coupling a gap in r²SCAN+U is usually too narrow, so it needn't be nearer the real one than the gap without.", "r²SCAN+U can choose the wrong magnetic order, or give one to a crystal that really has none."], "caution": "Some of these results are doubtful; see the notes after them.", "values": {"neel_temperature_K": null}, "structure": {"cell": {"a": 9.464, "b": 5.608, "c": 5.525, "beta": 124.75}, "sites": [["Na", "4i", 0.2527, 0, 0.7662], ["Np", "2a", 0, 0, 0], ["V", "2d", 0, 0.5, 0.5], ["O", "4i", 0.2731, 0, 0.3604], ["O", "8j", 0.0471, 0.2509, 0.7966]], "relaxed_in": "r²SCAN+U (U = 1 eV on Np and 1 eV on V)", "starting_structure": "a calculated one from the Alexandria database"}, "ground_state": {"method": "r²SCAN+U", "program": "dft", "energy_above_hull_meV_per_atom": 123, "magnetic_order": "antiferromagnetic"}, "notes_on_the_results": {"notes": ["Because of the f moments of Np, none of the figures below is given as a value.", "They are fitted to E = −Σ J e·e over pairs of unit vectors, so a positive J favours parallel spins. There are 13 couplings, out to 7.8 Å, which take in those of longer bonds. Of the couplings, 2 are too small to tell from none, and taken as none. The fit has no separate term for 2 bonds within that reach, the shortest at 6.81 Å, so their couplings are either missing or taken in by others. The fit misses the energies by 0.01 meV per spin, where those energies span 2.9 meV per spin. The spins are Np 1.0 and V 1.0 μB, by the orders' net moments. Spin–orbit coupling is left out, and the functional describes the f moments of Np badly, so what follows may be far from the truth.", "The chief couplings in meV, each with the first atom's number of such neighbours and how their spins lie: Np–V −0.17 (2 at 3.89 Å, opposed), +0.25 (4 at 3.94 Å, half opposed), +0.07 (2 at 6.70 Å, parallel); V–V +0.14 (4 at 5.50 Å, half opposed), −1.30 (2 at 5.53 Å, opposed), +0.15 (4 at 5.57 Å, half opposed), −0.50 (2 at 5.61 Å, opposed), +0.40 (2 at 7.78 Å, parallel); Np–Np −0.02 (4 at 5.57 Å, half opposed), +0.02 (2 at 5.61 Å, opposed), −1.03 (2 at 7.78 Å, parallel).", "All of one atom's couplings add up to: Np −1.63, V +4.88 meV. In such a sum each counts as positive where it favours this order. In the model, parallel spins lie 1.3 meV per spin above this order, with the structure held.", "Cooled in UppASD, the model ends in a spiral or canted state, 0.87 meV per spin below this order. That gain is 51.7% of the cooled state's energy. In that state the Np–V pairs at 3.94 Å that are opposed in this order have a mean cosine of 0.00, and the Np–Np pairs at 7.78 Å that are parallel in this order have a mean cosine of −0.98.", "In a classical Monte Carlo (UppASD) the cooled state orders at 11 K, against 17 K in mean field. That state isn't the collinear order that was calculated. The Curie–Weiss temperature is −4.1 K for these classical spins."]}, "run_times": {"this_property": ["r²SCAN+U single point, 8 runs (20 atoms, spin-polarised): from 20 s (36 k-points) to 33 s (32 k-points) on 16 vCPUs (Intel Xeon), summing to 3.4 min.", "r²SCAN+U single point, 15 runs (spin-polarised): from 40 s (10 atoms, 4×4×4 k-mesh) to 1.9 min (20 atoms, 32 k-points) on 4 vCPUs (Intel Xeon), summing to 20 min.", "UppASD, classical Heisenberg Monte Carlo temperature scan with the model's ground state (4 spins and 38 couplings per cell, supercells of some thousands of spins): 24 s on 16 vCPUs (AMD EPYC).", "Together these used 2.4 vCPU-hours."]}}